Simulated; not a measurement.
{"formula": "GaTaO4", "space_group": "P2/c", "property": "point defect", "of": {"defect": "Ta on Ga's site"}, "method": {"name": "DD-RSH-CAM supercell at one k-point, with the atoms relaxed from where r²SCAN left them after a search in PBEsol, and corrected for its size, with r²SCAN's changes of energy in a larger supercell of 192 atoms", "program": "VASP 6.6.1, with our DFT code for the band gap and the permittivities, and pydefect 0.10.1 for the correction", "known_error": "This sort of defect wasn't checked systematically, but donors' levels deeper than 0.1 eV were 0.4 eV from measured ones on average, and anion vacancies' 0.2 eV; those tests had no larger supercell and no relaxation in the hybrid."}, "notes": ["Charges from +2 to −2 were calculated, in a supercell of 96 atoms whose images lie 10.7 Å apart. There, at one mean-value k-point, away from Γ, VASP relaxed 26 defect structures with PBEsol, and then, with r²SCAN, the best at each charge that the defect held. A relaxation stops, often at its first step in the second functional, once it is predicted to gain under 4 meV more in the first or 8 meV in the second, and that gain is counted. One that runs out of steps may have up to 50 meV left. The size correction (after Kumagai and Oba) uses a static permittivity of 19 to 26 by axis.", "Each charge's spin was chosen at a k-point that splits degenerate levels, and in PBEsol unless another came close there, so a higher one may be the true one. Only the nearest neighbours are listed, so longer bonds may be left out.", "The remaining notes are on the crystal's structure and ground state.", "In a wide-gap oxide of Ti, V, Nb, Ta, Mo or W, the gap in r²SCAN is typically 0 to 15% below the measured edge of absorption, by our tests."], "caution": "Some of these results are doubtful; see the notes after them.", "values": {"host_band_gap_eV": 6.35, "stable_charges": [2, 1, 0, -1, -2], "transition_levels": [{"charges": "+2/+1", "above_valence_band_eV": 5.0, "below_conduction_band_eV": 1.35}, {"charges": "+1/0", "above_valence_band_eV": 5.53, "below_conduction_band_eV": 0.82}, {"charges": "0/-1", "above_valence_band_eV": 5.79, "below_conduction_band_eV": 0.56}, {"charges": "-1/-2", "above_valence_band_eV": 6.22, "below_conduction_band_eV": 0.14}], "capture_of_a_carrier": {"charge_before": 1, "captures": "hole", "zero_phonon_line_eV": 5.0, "relaxation_energy_eV": 0.97, "mean_phonon_energy_meV": 88, "huang_rhys_factor": 11.0, "classical_barrier_to_nonradiative_capture_eV": 4.19, "emission_peak_if_radiative_eV": 4.03, "emission_width_at_300_K_eV": 0.71}}, "structure": {"cell": {"a": 4.595, "b": 5.574, "c": 4.966, "beta": 90.53}, "sites": [["Ga", "2e", 0, 0.1617, 0.25], ["Ta", "2f", 0.5, 0.6797, 0.25], ["O", "4g", 0.229, 0.1139, 0.9206], ["O", "4g", 0.2718, 0.386, 0.4194]], "relaxed_in": "r²SCAN", "starting_structure": "a calculated one from the Materials Cloud three-dimensional crystals database, as copied in the data set Massive Atomic Diversity"}, "ground_state": {"method": "r²SCAN", "program": "our DFT code", "energy_above_hull_meV_per_atom": 0, "magnetic_order": "none"}, "notes_on_the_results": {"notes": ["VASP then relaxed the perfect cell and six of the defect's structures in DD-RSH-CAM, on the same lattice. The perfect cell's atoms moved by up to 0.02 Å, which gained 0.19 eV, and the defect's structures were given the same moves beforehand. The valence-band top is the perfect cell's highest level, moved by r²SCAN's step from its k-point to the true top. The gap of 6.35 eV is DD-RSH-CAM's by our DFT code on r²SCAN's structure, plus the 0.09 eV by which relaxing widened it at the cell's k-point. These values leave out spin–orbit coupling, which hardly changes the ground state's gap. DD-RSH-CAM's share of exact exchange falls from 100% at short range to 22% at long range, which is the inverse of the crystal's electronic permittivity, and is half way between at 0.3 Å. Where a band edge is made of d levels whose shell isn't full, DD-RSH-CAM's gap can be far too wide: by 1 to 3 eV in the monoxides from MnO to NiO (Liu et al., 2020, J. Phys.: Condens. Matter 32, 015502). In our tests it is 0.7 eV too wide in TiO₂, whose shell is empty, and in LiCoO₂, whose cobalt has no moment, it is 6.5 eV where HSE06 gives 4.2.", "With r²SCAN, VASP also relaxed the states that are stable or nearly so in a larger supercell, of 192 atoms whose images lie 13.5 Å apart, and corrected them likewise. That changed their energies by +0.04 eV at +2, 0.00 eV at +1 and −0.01 eV at 0. DD-RSH-CAM wasn't run in that cell, and its energies at those charges are given the same changes.", "As the Fermi level rises through the gap, the defect's charge goes from +2 to +1, then 0, then −1, then −2. (+2/+1) lies 5.00 eV above the valence-band top and 1.35 eV below the conduction-band bottom. (+1/0) lies 5.53 eV above the valence-band top and 0.82 eV below the conduction-band bottom. (0/−1) lies 5.79 eV above the valence-band top and 0.56 eV below the conduction-band bottom. (−1/−2) lies 6.22 eV above the valence-band top and 0.14 eV below the conduction-band bottom.", "Counting from the valence-band top, the study from r²SCAN's energies, in HSE06's gap of 5.1 eV, has (+2/+1) at 4.11 eV; (+1/0) unsettled at 4.86 eV. That puts (+2/+1) 1.03 eV below HSE06's conduction-band bottom. That study's energy at a charge of +1 isn't plain r²SCAN's, whose self-interaction tends to spread a carrier. The trapped electron's energy is taken from its orbital, as calculated in the same structure without that carrier. Not all of that study's levels are settled.", "At a charge of +2, it has 6 O at 1.91 to 2.06 Å, where Ga had 6 O at 1.96 to 2.05 Å. At a charge of +1, with one unpaired electron and 76% of the atoms' spin on one Ta, it has 6 O at 1.93 to 2.07 Å, where Ga had 6 O at 1.96 to 2.05 Å. At a charge of 0, with two unpaired electrons and 64% of the atoms' spin on one Ta, it has 6 O at 2.04 to 2.09 Å, where Ga had 6 O at 1.96 to 2.05 Å. At a charge of −1, with one unpaired electron and 67% of the atoms' spin on two Ta, it has 6 O at 2.02 to 2.09 Å, where Ga had 6 O at 1.96 to 2.05 Å. At a charge of −2, it has 6 O at 1.96 to 2.20 Å, where Ga had 6 O at 1.96 to 2.05 Å, and lies 0.4 Å off the site.", "The defect's own relaxation in DD-RSH-CAM gained 0.05 eV at +2, 0.01 eV at +1, 0.14 eV at 0, 0.41 eV at −1 and 0.49 eV at −2. With self-interaction taken out, the study in r²SCAN traps an electron 1.03 eV from the conduction-band bottom, at a charge of +1. Methods can differ by half an eV or more on such a carrier, even on one structure.", "At a charge of +1 the defect can capture a hole from the valence-band top, which frees 5.00 eV. The atoms then move, by 1.6 amu^½ Å in mass-weighted distance, and give 0.97 eV to phonons, so the emission peaks at 4.03 eV. Of that relaxation, 0.37 eV is the correction for the cell's size, mostly for the ions' polarisation beyond it. The motion and its forces are only those within the cell. By the forces that set off that motion, the phonons' mean energy is 88 meV, and so the Huang–Rhys factor is 11. That makes the band 0.69 eV wide at half its height in the cold, and 0.71 eV at 300 K. The two states' parabolas cross 4.2 eV up, which is the classical barrier to capture without light. Any error in DD-RSH-CAM's gap passes into these energies. Stiff modes rule the phonons' mean energy, so the Huang–Rhys factor is a lower bound. This isn't the light of a transition within Ta's own d or f shells, which wasn't calculated. This hybrid's light wasn't checked against measurement.", "Where Ta has a partly filled d or f shell, its levels are less sure, since its starting structures and spins come from semilocal functionals, and a hybrid too can misplace such a shell. That near the conduction-band bottom, and at so high a charge, (−1/−2) may not lie in the gap at all, given the error of the correction for the cell's size."]}, "run_times": {"this_property": ["Our DFT code, r²SCAN DFPT permittivity and Born charges with their ground state (12 atoms, 72 k-points, further k-points of its own for the field's response): 9 s on 16 vCPUs (AMD EPYC).", "Our DFT code, RPA@r²SCAN dielectric matrix at one q-point with its ground state (12 atoms, 4 k-points, 1,142 empty bands, 150 eV screening cutoff): 16 s on 16 vCPUs (AMD EPYC).", "Our DFT code, DD-RSH-CAM single point (12 atoms, 48 k-points): 25 s on 16 vCPUs (AMD EPYC).", "Our DFT code, DD-RSH-CAM's screened stand-in single point with band energies (12 atoms, 48 k-points, bands at 11 k-points): 72 s on 16 vCPUs (AMD EPYC).", "Our DFT code, r²SCAN single point (12 atoms, 72 k-points): 7 s on 4 vCPUs (Intel Xeon 6975P-C).", "Our DFT code, HSE06 single point with band energies (12 atoms, 48 k-points, bands at 11 k-points): 92 s on 16 vCPUs (AMD EPYC).", "Our DFT code, r²SCAN single point with band energies (12 atoms, 160 k-points, bands at 4 k-points): 10 s on 4 vCPUs (AMD EPYC).", "Our DFT code, r²SCAN DFPT Γ-point phonons, permittivity and Born charges with their ground state (12 atoms, 72 k-points, further k-points of its own for the field's response): 22 s on 16 vCPUs (AMD EPYC).", "pydefect, finite-size charge corrections, 36 runs: 2 to 6 s each on 4 vCPUs, summing to 1.7 min.", "Its runs, timed or not, include those on the perfect crystal, and the semilocal search for the defect's structures."]}}